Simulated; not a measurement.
{"formula": "TlInPo2", "space_group": "I4/mcm", "property": "spin–orbit splittings at the band edges", "method": {"name": "r²SCAN with spin–orbit coupling", "program": "dft", "known_error": "In our tests on 11 semiconductors with no atom heavier than tellurium, r²SCAN's split-off energies were typically 5% under the measured ones (in Carrier and Wei, arXiv:cond-mat/0403409), while its gaps are usually too narrow, and its spin splittings have had only one test against measurement (Sakano et al., arXiv:1205.3005)."}, "notes": ["The bands, and so the gap, were made self-consistent with spin–orbit coupling, with no atom moved.", "The crystal has an inversion, which with time reversal keeps every level twofold, so no band's spins are split.", "Coordinates of k are in the reciprocal axes of the conventional cell.", "The remaining notes are on the crystal's structure and ground state.", "Rough estimates, from structures that learned potentials relaxed, put some other structures of this formula higher, and DFT didn't calculate them.", "Nearly all the compounds of Po from which the hull is built are copies of like elements' compounds, so a missing competing phase is likelier than usual.", "The ground state's two gaps alone don't show whether spin–orbit coupling has inverted the bands.", "Without spin–orbit coupling, the gap in r²SCAN+rVV10 of a compound of Pb, Bi or Po can be far wider than the real one, as it is in PbTe and Bi₂Te₃.", "With spin–orbit coupling a gap in r²SCAN+rVV10 is usually too narrow, unless the bands are inverted, so it needn't be nearer the real one than the gap without."], "caution": "Some of these results are doubtful; see the notes after them.", "structure": {"cell": {"a": 8.677, "c": 7.33}, "sites": [["Tl", "4a", 0, 0, 0.25], ["In", "4b", 0, 0.5, 0.25], ["Po", "8h", 0.1855, 0.6855, 0]], "relaxed_in": "r²SCAN+rVV10", "starting_structure": "a guess, made by putting other elements into another crystal's structure, with its cell estimated from like compounds, by learned potentials and a fit to DFT's volumes"}, "values": {"r²SCAN_gap_without_the_coupling_eV": 0.33, "r²SCAN_gap_with_the_coupling_eV": 0.16, "valence_top_at": "near k = (0.24, 0, 0)", "conduction_bottom_at": "near k = (0.5, 0.5, 0.28)", "valence_spin_splitting_meV": 0, "valence_spin_splitting_coefficient_α_eV_Å": 0, "conduction_spin_splitting_meV": 0, "conduction_spin_splitting_coefficient_α_eV_Å": 0}, "ground_state": {"method": "r²SCAN+rVV10", "program": "dft", "energy_above_hull_meV_per_atom": 0, "magnetic_order": "none"}, "notes_on_the_results": {"notes": ["In so narrow a gap the coupling may have inverted the bands, which this calculation doesn't check.", "Without the coupling, neither edge is a threefold level that lies clear of the other bands, so no split-off energy is given."]}, "run_times": {"this_property": ["r²SCAN single point, 2 runs (8 atoms): 17 s (32 k-points) and 19 s (144 k-points) on 4 vCPUs (Intel Xeon).", "r²SCAN single point with band energies, 3 runs (8 atoms, 5×5×5 k-mesh): from 32 s (bands at 16 k-points) to 35 s (bands at 60 k-points) on 4 vCPUs (Intel Xeon), summing to 1.7 min.", "r²SCAN+SOC single point with band energies (8 atoms, 63 k-points, with a search for the band edges over many further k-points): 5.3 min on 16 vCPUs (Intel Xeon).", "Together these used 93 vCPU-minutes."]}}